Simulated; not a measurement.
{"series": "on hydroxylated α-Al₂O₃(0001), with 15.3 bridging OH per nm²: first a precursor of Al binds at O–H and loses H as H₂; and in this step the grafted group loses H as H₂ to another O–H", "what_changes": "the rest of the precursor", "about": "These values are gathered from the members' own records, and the series may have further members that aren't given here. A pair of members is compared in the methods that have both. The methods disagree on it if two put it in opposite orders, each by more than any stated margin, and it's otherwise too close to tell if one is within that margin. Signs are counted likewise. A percentage is null where the mean size is within the margin. Agreement between methods doesn't show that they're right.", "quantities": [{"quantity": "the barrier from the lowest earlier minimum on the surface to the saddle, in eV", "methods_and_checks": ["Plane-wave PAW DFT on slabs in VASP 6.6.1, with no zero-point terms. A learned potential proposed the structures, r²SCAN+rVV10 converged them, and any other method is a single point on those. This sort of step missed our check against measurements. Against 4 measured apparent activation energies, of silanes with silica's OH and of water with Al–CH₃, with zero-point terms added, r²SCAN+rVV10 was off by 0.27 eV on average (31% of their mean size), and too low in 2. On the same structures the error was 0.26 eV (30%) in HSE06-D3(BJ), 0.28 eV (33%) in rev-vdW-DF2, 0.48 eV (56%) in RPBE. Of 5 differences over 0.3 eV between those cases, r²SCAN+rVV10 had the right sign in 3, and was off by 0.45 eV (55%) on average. One reference was measured in supercritical CO₂, and one is our slope through two measured rates. No barrier of a metal precursor, or on a nitride, was checked. As a rough test of energies, one molecule's ligand exchanges in r²SCAN+rVV10 released this share of a whole cycle's measured heat, which includes the film's condensation: 72% for Al₂O₃. These checks, and any counts of repeated searches, are from calculations in our DFT code, another code. On our DFT code's structures for 81 cases, VASP's barriers and energies differed from that code's by a mean 0.016 eV in r²SCAN+rVV10 (1.4% of their mean size), by 0.009 eV or less in HSE06-D3(BJ) and RPBE (under 1%), and by 0.031 eV in rev-vdW-DF2 (3%). In the 38 quickest of 64 cases that were repeated whole, r²SCAN+rVV10's values differed by a median 0.013 eV (1%). But three of those searches ended with another path or site, and had values up to fourfold, or 1.5 eV, apart. RPBE has no dispersion term, so can put a state that dispersion binds, as it does a large adsorbed molecule, far too high. The methods' agreement is therefore also counted without it."], "members": [{"member": "AlH₃(NEtMe₂)", "note": "Its own record lists a doubt.", "r²SCAN+rVV10": 0.53, "HSE06-D3(BJ)": 0.63, "rev-vdW-DF2": 0.54, "RPBE": 0.69}, {"member": "AlH₃(NMe₃)", "r²SCAN+rVV10": 0.59, "HSE06-D3(BJ)": 0.7, "rev-vdW-DF2": 0.61, "RPBE": 0.75}], "agreement": {"margin": 0.03, "all methods but RPBE": {"on_each_member's_sign": {"agree": 2, "disagree": 0}, "on_each_pair's_order": {"agree": 1, "disagree": 0}}, "all methods": {"on_each_member's_sign": {"agree": 2, "disagree": 0}, "on_each_pair's_order": {"agree": 1, "disagree": 0}}, "HSE06-D3(BJ) against r²SCAN+rVV10": {"on_each_member's_sign": {"agree": 2, "disagree": 0}, "on_each_pair's_order": {"agree": 1, "disagree": 0}, "mean_difference": 0.105, "mean_absolute_difference_as_percent_of_the_mean_size": 18.7, "mean_absolute_difference_in_changes_between_members_as_percent_of_their_mean_size": 16.7}, "rev-vdW-DF2 against r²SCAN+rVV10": {"on_each_member's_sign": {"agree": 2, "disagree": 0}, "on_each_pair's_order": {"agree": 1, "disagree": 0}, "mean_difference": 0.015, "mean_absolute_difference_as_percent_of_the_mean_size": 2.7, "mean_absolute_difference_in_changes_between_members_as_percent_of_their_mean_size": 16.7}, "RPBE against r²SCAN+rVV10": {"on_each_member's_sign": {"agree": 2, "disagree": 0}, "on_each_pair's_order": {"agree": 1, "disagree": 0}, "mean_difference": 0.16, "mean_absolute_difference_as_percent_of_the_mean_size": 28.6, "mean_absolute_difference_in_changes_between_members_as_percent_of_their_mean_size": 0.0}}}, {"quantity": "the largest rise on the whole way from the reactants to the products, any desorption included, in eV", "methods_and_checks": ["Plane-wave PAW DFT on slabs in VASP 6.6.1, with no zero-point terms. A learned potential proposed the structures, r²SCAN+rVV10 converged them, and any other method is a single point on those. This sort of step missed our check against measurements. Against 4 measured apparent activation energies, of silanes with silica's OH and of water with Al–CH₃, with zero-point terms added, r²SCAN+rVV10 was off by 0.27 eV on average (31% of their mean size), and too low in 2. On the same structures the error was 0.26 eV (30%) in HSE06-D3(BJ), 0.28 eV (33%) in rev-vdW-DF2, 0.48 eV (56%) in RPBE. Of 5 differences over 0.3 eV between those cases, r²SCAN+rVV10 had the right sign in 3, and was off by 0.45 eV (55%) on average. One reference was measured in supercritical CO₂, and one is our slope through two measured rates. No barrier of a metal precursor, or on a nitride, was checked. As a rough test of energies, one molecule's ligand exchanges in r²SCAN+rVV10 released this share of a whole cycle's measured heat, which includes the film's condensation: 72% for Al₂O₃. These checks, and any counts of repeated searches, are from calculations in our DFT code, another code. On our DFT code's structures for 81 cases, VASP's barriers and energies differed from that code's by a mean 0.016 eV in r²SCAN+rVV10 (1.4% of their mean size), by 0.009 eV or less in HSE06-D3(BJ) and RPBE (under 1%), and by 0.031 eV in rev-vdW-DF2 (3%). In the 38 quickest of 64 cases that were repeated whole, r²SCAN+rVV10's values differed by a median 0.013 eV (1%). But three of those searches ended with another path or site, and had values up to fourfold, or 1.5 eV, apart. RPBE has no dispersion term, so can put a state that dispersion binds, as it does a large adsorbed molecule, far too high. The methods' agreement is therefore also counted without it."], "members": [{"member": "AlH₃(NEtMe₂)", "note": "Its own record lists a doubt.", "r²SCAN+rVV10": 0.53, "HSE06-D3(BJ)": 0.63, "rev-vdW-DF2": 0.54, "RPBE": 0.69}, {"member": "AlH₃(NMe₃)", "r²SCAN+rVV10": 0.59, "HSE06-D3(BJ)": 0.7, "rev-vdW-DF2": 0.61, "RPBE": 0.75}], "agreement": {"margin": 0.03, "all methods but RPBE": {"on_each_member's_sign": {"agree": 2, "disagree": 0}, "on_each_pair's_order": {"agree": 1, "disagree": 0}}, "all methods": {"on_each_member's_sign": {"agree": 2, "disagree": 0}, "on_each_pair's_order": {"agree": 1, "disagree": 0}}, "HSE06-D3(BJ) against r²SCAN+rVV10": {"on_each_member's_sign": {"agree": 2, "disagree": 0}, "on_each_pair's_order": {"agree": 1, "disagree": 0}, "mean_difference": 0.105, "mean_absolute_difference_as_percent_of_the_mean_size": 18.7, "mean_absolute_difference_in_changes_between_members_as_percent_of_their_mean_size": 16.7}, "rev-vdW-DF2 against r²SCAN+rVV10": {"on_each_member's_sign": {"agree": 2, "disagree": 0}, "on_each_pair's_order": {"agree": 1, "disagree": 0}, "mean_difference": 0.015, "mean_absolute_difference_as_percent_of_the_mean_size": 2.7, "mean_absolute_difference_in_changes_between_members_as_percent_of_their_mean_size": 16.7}, "RPBE against r²SCAN+rVV10": {"on_each_member's_sign": {"agree": 2, "disagree": 0}, "on_each_pair's_order": {"agree": 1, "disagree": 0}, "mean_difference": 0.16, "mean_absolute_difference_as_percent_of_the_mean_size": 28.6, "mean_absolute_difference_in_changes_between_members_as_percent_of_their_mean_size": 0.0}}}, {"quantity": "the reaction energy, in eV", "methods_and_checks": ["Plane-wave PAW DFT on slabs in VASP 6.6.1, with no zero-point terms. A learned potential proposed the structures, r²SCAN+rVV10 converged them, and any other method is a single point on those. This sort of step missed our check against measurements. Against 4 measured apparent activation energies, of silanes with silica's OH and of water with Al–CH₃, with zero-point terms added, r²SCAN+rVV10 was off by 0.27 eV on average (31% of their mean size), and too low in 2. On the same structures the error was 0.26 eV (30%) in HSE06-D3(BJ), 0.28 eV (33%) in rev-vdW-DF2, 0.48 eV (56%) in RPBE. Of 5 differences over 0.3 eV between those cases, r²SCAN+rVV10 had the right sign in 3, and was off by 0.45 eV (55%) on average. One reference was measured in supercritical CO₂, and one is our slope through two measured rates. No barrier of a metal precursor, or on a nitride, was checked. As a rough test of energies, one molecule's ligand exchanges in r²SCAN+rVV10 released this share of a whole cycle's measured heat, which includes the film's condensation: 72% for Al₂O₃. These checks, and any counts of repeated searches, are from calculations in our DFT code, another code. On our DFT code's structures for 81 cases, VASP's barriers and energies differed from that code's by a mean 0.016 eV in r²SCAN+rVV10 (1.4% of their mean size), by 0.009 eV or less in HSE06-D3(BJ) and RPBE (under 1%), and by 0.031 eV in rev-vdW-DF2 (3%). In the 38 quickest of 64 cases that were repeated whole, r²SCAN+rVV10's values differed by a median 0.013 eV (1%). But three of those searches ended with another path or site, and had values up to fourfold, or 1.5 eV, apart. RPBE has no dispersion term, so can put a state that dispersion binds, as it does a large adsorbed molecule, far too high. The methods' agreement is therefore also counted without it."], "members": [{"member": "AlH₃(NEtMe₂)", "note": "Its own record lists a doubt.", "r²SCAN+rVV10": -0.31, "HSE06-D3(BJ)": -0.22, "rev-vdW-DF2": -0.36, "RPBE": -0.54}, {"member": "AlH₃(NMe₃)", "r²SCAN+rVV10": -0.54, "HSE06-D3(BJ)": -0.45, "rev-vdW-DF2": -0.56, "RPBE": -0.63}], "agreement": {"margin": 0.03, "all methods but RPBE": {"on_each_member's_sign": {"agree": 2, "disagree": 0}, "on_each_pair's_order": {"agree": 1, "disagree": 0}}, "all methods": {"on_each_member's_sign": {"agree": 2, "disagree": 0}, "on_each_pair's_order": {"agree": 1, "disagree": 0}}, "HSE06-D3(BJ) against r²SCAN+rVV10": {"on_each_member's_sign": {"agree": 2, "disagree": 0}, "on_each_pair's_order": {"agree": 1, "disagree": 0}, "mean_difference": 0.09, "mean_absolute_difference_as_percent_of_the_mean_size": 21.2, "mean_absolute_difference_in_changes_between_members_as_percent_of_their_mean_size": 0.0}, "rev-vdW-DF2 against r²SCAN+rVV10": {"on_each_member's_sign": {"agree": 2, "disagree": 0}, "on_each_pair's_order": {"agree": 1, "disagree": 0}, "mean_difference": -0.035, "mean_absolute_difference_as_percent_of_the_mean_size": 8.2, "mean_absolute_difference_in_changes_between_members_as_percent_of_their_mean_size": 13.0}, "RPBE against r²SCAN+rVV10": {"on_each_member's_sign": {"agree": 2, "disagree": 0}, "on_each_pair's_order": {"agree": 1, "disagree": 0}, "mean_difference": -0.16, "mean_absolute_difference_as_percent_of_the_mean_size": 37.6, "mean_absolute_difference_in_changes_between_members_as_percent_of_their_mean_size": 60.9}}}]}